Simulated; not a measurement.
{"formula": "Ba2IrPdGe", "space_group": "P4/nmm", "property": "Bader charges", "method": {"name": "r²SCAN, with Bader's analysis of the density", "program": "our DFT code", "known_error": "In our tests on over 100 crystals, our DFT code's and VASP's mean charges of an element differed by 0.01 e in the median, and by about 0.3 e at most, in perchlorates, where our DFT code's match a calculation with all the electrons."}, "notes": ["Sites are numbered by element in the order of the structure's list, and are given only where an element's atoms differ by 0.05 e or more.", "A Bader charge is not an oxidation state: in a salt it's usually smaller, and in an alloy it also counts how the atoms share the space.", "Our own script averages the atoms' charges, and gives any maximum of the density on a bond between two like atoms of a non-metal or metalloid to those atoms.", "Electrons between the atoms, as in an electride, count as an atom's unless the density has a maximum there.", "The values leave out spin–orbit coupling."], "structure": {"origin_choice": 2, "cell": {"a": 4.336, "c": 15.532}, "sites": [["Ba", "2c", 0.25, 0.25, 0.1757], ["Ba", "2c", 0.25, 0.25, 0.5968], ["Ir", "2a", 0.75, 0.25, 0], ["Pd", "2c", 0.25, 0.25, 0.3827], ["Ge", "2c", 0.25, 0.25, 0.9194]], "relaxed_in": "r²SCAN", "starting_structure": "a calculated one from the Alexandria database"}, "values": {"mean_charges_e": {"Ba": 1.17, "Ir": -0.83, "Pd": -1.38, "Ge": -0.14}, "charges_of_unlike_sites_e": {"Ba1": 1.22, "Ba2": 1.12}, "mean_basin_volumes_Å3": {"Ba": 30.3, "Ir": 22.2, "Pd": 38.6, "Ge": 24.6}}, "ground_state": {"method": "r²SCAN", "program": "our DFT code", "energy_above_hull_meV_per_atom": 49, "magnetic_order": "none"}, "run_times": {"this_property": ["Our DFT code, r²SCAN single point with Bader charges (10 atoms, 288 k-points): 26 s on 4 vCPUs (AMD EPYC)."]}}